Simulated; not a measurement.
{"formula": "La4Bi2AsN2", "space_group": "C2/m", "property": "Bader charges", "method": {"name": "r²SCAN+rVV10, with Bader's analysis of the density", "program": "our DFT code", "known_error": "In our tests on over 100 crystals, our DFT code's and VASP's mean charges of an element differed by 0.01 e in the median, and by about 0.3 e at most, in perchlorates, where our DFT code's match a calculation with all the electrons."}, "notes": ["Sites are numbered by element in the order of the structure's list, and are given only where an element's atoms differ by 0.05 e or more.", "A Bader charge is not an oxidation state: in a salt it's usually smaller, and in an alloy it also counts how the atoms share the space.", "Our own script averages the atoms' charges, and gives any maximum of the density on a bond between two like atoms of a non-metal or metalloid to those atoms.", "Electrons between the atoms, as in an electride, count as an atom's unless the density has a maximum there.", "The values leave out spin–orbit coupling."], "values": {"mean_charges_e": {"La": 1.7, "Bi": -0.91, "As": -1.66, "N": -1.66}, "charges_of_unlike_sites_e": {"La1": 1.77, "La2": 1.64}, "mean_basin_volumes_Å3": {"La": 25.1, "Bi": 52.1, "As": 37.7, "N": 16.9}}, "structure": {"cell": {"a": 16.251, "b": 4.249, "c": 9.078, "beta": 118.27}, "sites": [["La", "4i", 0.2207, 0, 0.1318], ["La", "4i", 0.4754, 0, 0.2078], ["Bi", "4i", 0.1013, 0, 0.5546], ["As", "2a", 0, 0, 0], ["N", "4i", 0.3228, 0, 0.0179]], "relaxed_in": "r²SCAN+rVV10", "starting_structure": "a calculated one from the Alexandria database"}, "ground_state": {"method": "r²SCAN+rVV10", "program": "our DFT code", "energy_above_hull_meV_per_atom": 62, "magnetic_order": "none"}, "run_times": {"this_property": ["Our DFT code, r²SCAN+rVV10 single point with Bader charges (9 atoms, 360 k-points): 53 s on 16 vCPUs (AMD EPYC)."]}}